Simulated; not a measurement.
{"formula": "MnSi", "space_group": "P2_1/c", "property": "Bader charges", "method": {"name": "r²SCAN, with Bader's analysis of the density", "program": "our DFT code", "known_error": "In our tests on over 100 crystals, our DFT code's and VASP's mean charges of an element differed by 0.01 e in the median, and by about 0.3 e at most, in perchlorates, where our DFT code's match a calculation with all the electrons."}, "notes": ["A Bader charge is not an oxidation state: in a salt it's usually smaller, and in an alloy it also counts how the atoms share the space.", "Our own script averages the atoms' charges, and gives any maximum of the density on a bond between two like atoms of a non-metal or metalloid to those atoms.", "Electrons between the atoms, as in an electride, count as an atom's unless the density has a maximum there.", "The remaining notes are on the crystal's structure and ground state.", "r²SCAN can give a metal moments that are too large, or that the real one lacks, and can choose the wrong order."], "caution": "The crystal's structure or ground state is in some doubt; see the notes after the results.", "values": {"mean_charges_e": {"Mn": 0.16, "Si": -0.16}, "mean_basin_volumes_Å3": {"Mn": 10.8, "Si": 12.7}}, "structure": {"cell": {"a": 4.489, "b": 4.508, "c": 5.3, "beta": 119.09}, "sites": [["Mn", "4e", 0.1854, 0.1407, 0.3941], ["Si", "4e", 0.3197, 0.6435, 0.5876]], "relaxed_in": "r²SCAN", "starting_structure": "a calculated one from the Alexandria database"}, "ground_state": {"method": "r²SCAN", "program": "our DFT code", "energy_above_hull_meV_per_atom": 92, "magnetic_order": "ferromagnetic", "kind_of_order_is_decided_in_this_method": false}, "notes_on_the_results": {"notes": ["The remaining notes are on the crystal's structure and ground state.", "The crystal lies 92 meV per atom above another structure of this formula, a measured one (COD 9013972) in space group P2_13.", "The magnetic order is undecided, since the lowest states are too close to rank with confidence."]}, "run_times": {"this_property": ["Our DFT code, r²SCAN single point with Bader charges (8 atoms, 990 k-points, spin-polarised): 44 s on 16 vCPUs (AMD EPYC)."]}}